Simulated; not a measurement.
{"molecule": "LaBr", "what": "How lanthanum monobromide ionises, takes up an electron and breaks into ions, in the gas", "formula": "BrLa", "about": "Each species is calculated as one molecule in vacuum, in its lowest form found. Molecules are chosen to fill series, and some have never been made.", "series": ["The ions of MBr, in the gas", "The ions of LaX, in the gas", "The ions of LaBrₙ, in the gas", "Ions by the loss of Br from MBr, in the gas", "Ions by the loss of X from LaX, in the gas", "Ions by the loss of Br from LaBrₙ, in the gas"], "method": {"program": "PySCF 2.15.1, with density fitting. Our own code converges most of its orbitals, by direct minimisation, moves the atoms, and does some of its sums in a faster order.", "structures": "Relaxed in ωB97X-D3(BJ) and def2-TZVP (def2-SVP on C and H past 12 atoms), with core potentials beyond Kr, and with diffuse s and p functions for an anion. Differences of its forces gave the harmonic vibrations. Hirshfeld's charges and spins rest on spherical, spin-restricted Hartree–Fock atoms in their ground configurations, with fractional fillings.", "search": "A neutral's shapes, conformers and spins were searched with the learned potential OrbMol-v2, and then with DFT. Each ion was relaxed in its likely spins, first in def2-SVP, from the neutral's structure, from forms that the potential proposed and, with up to 8 atoms, from stretched and bent ones. It's the lowest form that any start reached, even if its bonds changed. Other isomers weren't searched for, and may lie lower.", "energies": "Differences of single points on those structures, with all electrons and scalar relativity (X2C), in x2c-TZVPPall with diffuse s, p and d functions (on H, x2c-TZVPall with a diffuse s). Each electronic state is the lowest found in ωB97X-D3(BJ), and the other methods start from it. Open shells are unrestricted, and so is a singlet where that was found to lower it. The main method is ωB97M-V, whose VV10 term is added after convergence, and B2GP-PLYP is a double hybrid. Each species has the spin that is lowest in ωB97M-V, unless all three other functionals put another lower. PBE0, and r²SCAN more so, tend to spread a hole or an extra electron too widely, which makes such ions too stable. An anion counts only if it holds its electron, in ωB97M-V and at its own structure, since the energy of one that doesn't depends on the basis.", "CCSD(T)": "On BHandHLYP's determinant of the same state, in x2c-QZVPPall with diffuse s to f functions (on H, x2c-TZVPPall with diffuse s and p). The empty orbitals are cut to the natural ones with fillings over about 10⁻⁴, and MP2 adds the rest. The valence is correlated, with the outer core of groups 1 to 12 and the filled d shell of groups 13 and 14. It isn't extrapolated to a complete basis.", "shared_terms": "Every method's value includes the same spin–orbit shift, from two-component X2C with Boettger's screening, in a split-valence basis, with 30% exact and 70% non-collinear Slater exchange, whose spin part is scaled where a transition metal's spin would otherwise change. In tests that scaling itself lowered a state by up to 0.14 eV (2% of an ionisation energy), and which states had it isn't recorded. The shift can also miss much of a degenerate level's lowering, which matters most in small radicals of heavy metals. Adiabatic values and thresholds are for 0 K, with the same unscaled zero-point energies. Vertical ones have none. An affinity is positive where the anion lies below the neutral.", "neutrals_whose_search_was_refined_in_PBE0-D3(BJ)_in_dft": ["LaBr"]}, "checks_against_measurements": ["On 24 measured vertical ionisation energies of transition metals' compounds (d⁰ and d¹⁰ halides and oxides, metallocenes and two carbonyls), ωB97M-V is off by a mean of 0.22 eV (2.3%), which passes the limit of 5% that was set beforehand, as do its trends. Its mean signed error is -0.7%, and its largest is 0.64 eV. Its differences between related molecules are 32% off, and 27 of the 30 that are clearly not zero have the right sign. The other methods' mean errors are PBE0-D3(BJ) 3.5% on 24, r²SCAN-D4 4.2% on 24, B2GP-PLYP-D3(BJ) 4.2% on 24, CCSD(T) 1.6% on 16.", "On 23 measured adiabatic ionisation energies of transition metals' compounds (small oxides, carbonyls, Cp compounds and three monofluorides), ωB97M-V is off by a mean of 0.22 eV (2.9%), which passes the limit of 5% that was set beforehand, as do its trends. It had no case like this one, so this counts as unchecked.", "On 36 measured adiabatic electron affinities of transition metals' compounds (mostly oxides and carbonyls, with only two halides), ωB97M-V is off by a mean of 0.20 eV (9.8%), which passes the limit of 12% that was set beforehand, as do its trends. It had no case like this one, so this counts as unchecked.", "On 14 measured vertical detachment energies (two thirds of them of metal halides' closed-shell anions), ωB97M-V is off by a mean of 0.13 eV (2.7%), but that is too few to judge. It gave no value for 1 more. Its mean signed error is -2.0%, and its largest is 0.22 eV. Its differences between related molecules are 17% off, and 5 of the 5 that are clearly not zero have the right sign. The other methods' mean errors are PBE0-D3(BJ) 11.1% on 14, r²SCAN-D4 15.0% on 14, B2GP-PLYP-D3(BJ) 5.4% on 14, CCSD(T) 1.2% on 14.", "On 16 measured thresholds of dissociative ionisation (of halomethanes, three hydrides and three carbonyls), ωB97M-V is off by a mean of 0.25 eV (2.1%), which passes the limit of 3% that was set beforehand, as do its trends. It had no case like this one, so this counts as unchecked.", "Vertical affinities and the other thresholds have no check of their own."], "check_of_the_search": "120 of these molecules, of up to 25 atoms, were drawn at random and calculated again from other starts, with twice the search. Of 63 main-group ones, 59 kept their ionisation energies and adiabatic affinity within 0.05 eV (about 0.5% of an ionisation energy), and in 1 a value changed by over 0.2 eV or only one search found the ion. Of 57 with a transition metal, 54 kept their ionisation energies and adiabatic affinity within 0.05 eV (about 0.5% of an ionisation energy), and in none a value changed by over 0.2 eV or only one search found the ion.", "check_in_a_second_code": "Psi4 1.11 repeated ωB97M-V's single points for 56 small molecules drawn at random, from its own first guess and with no search for the electronic state. Of 99 adiabatic ionisation energies and affinities, 88 agree within 0.02 eV (about 0.2% of an ionisation energy, or 1% of an affinity), and 9 differ by over 0.1 eV. In 8 of those Psi4's total energies are the higher, as they would be if it stopped in a higher state. The median difference is 0.3 meV. ", "doubts": ["One determinant may give only part of the spin–orbit lowering of the free La, so thresholds that produce it may be too high.", "One determinant may give only part of the spin–orbit lowering of the free La⁺, so thresholds that produce it may be too high.", "One determinant may give only part of the spin–orbit lowering of the free La⁻, so thresholds that produce it may be too high.", "Some of these results are doubtful; see the notes after them."], "ionisation": {"vertical_ionisation_energy": {"eV": {"ωB97M-V": 5.63, "PBE0-D3(BJ)": 5.68, "r²SCAN-D4": 5.73, "B2GP-PLYP-D3(BJ)": 5.7, "CCSD(T)": 5.75}, "agreement": "They agree on its sign, and span 0.12 eV (2% of ωB97M-V's).", "of_which_eV": {"spin–orbit": 0.02}}, "adiabatic_ionisation_energy": {"eV": {"ωB97M-V": 5.62, "PBE0-D3(BJ)": 5.66, "r²SCAN-D4": 5.71, "B2GP-PLYP-D3(BJ)": 5.69, "CCSD(T)": 5.74}, "agreement": "They agree on its sign, and span 0.12 eV (2% of ωB97M-V's).", "of_which_eV": {"zero-point": 0.0, "spin–orbit": 0.01}}, "the_ion's_relaxation_from_the_neutral's_structure_in_ωB97M-V_eV": 0.0, "the_orbital_that_is_emptied_in_ωB97M-V": {"percent_on": {"La 6s": 71, "La 5d": 24, "beyond the free atoms' filled and partly filled shells": 5}, "rms_radius_Å": 2.3, "note": "One of the two states is a broken-symmetry singlet, which can make this orbital too local.", "without_that_electron_it_is_a": "doublet"}}, "attachment": {"vertical_electron_affinity": {"eV": {"ωB97M-V": 0.85, "PBE0-D3(BJ)": 0.91, "r²SCAN-D4": 0.86, "B2GP-PLYP-D3(BJ)": 0.84, "CCSD(T)": 1.04}, "agreement": "They agree on its sign, and span 0.20 eV (24% of ωB97M-V's).", "of_which_eV": {"spin–orbit": 0.07}}, "adiabatic_electron_affinity": {"eV": {"ωB97M-V": 0.94, "PBE0-D3(BJ)": 0.97, "r²SCAN-D4": 0.94, "B2GP-PLYP-D3(BJ)": 0.92, "CCSD(T)": 1.13}, "agreement": "They agree on its sign, and span 0.21 eV (22% of ωB97M-V's).", "of_which_eV": {"zero-point": 0.0, "spin–orbit": 0.07}}, "anion's_vertical_detachment_energy": {"eV": {"ωB97M-V": 0.98, "PBE0-D3(BJ)": 1.02, "r²SCAN-D4": 0.96, "B2GP-PLYP-D3(BJ)": 0.96, "CCSD(T)": 1.17}, "agreement": "They agree on its sign, and span 0.21 eV (21% of ωB97M-V's).", "of_which_eV": {"spin–orbit": 0.07}}, "the_ion's_relaxation_from_the_neutral's_structure_in_ωB97M-V_eV": -0.09, "the_extra_electron's_orbital_in_the_relaxed_anion_in_ωB97M-V": {"percent_on": {"La 5d": 80, "La 6s": 11, "beyond the free atoms' filled and partly filled shells": 8}, "rms_radius_Å": 2.0, "note": "One of the two states is a broken-symmetry singlet, which can make this orbital too local.", "without_that_electron_it_is_a": "singlet"}}, "breaking": {"a_threshold_is": "The least energy that an electron has to bring, for two parts at rest in their lowest forms. An ion can appear later than that, since no barrier or rate of breaking is calculated, and attachment happens only at the molecule's resonances, which aren't calculated either. A negative threshold means that the step gives out energy. To break a bond into neutrals or an ion pair, an electron usually has to excite the molecule first, which can take several eV more than the energy given. Only the breaks that are listed were calculated, and another, such as one within a ligand or the loss of H2 or HX, may need less.", "breaks": [{"parts": [{"species": "La", "name": "lanthanum atom", "spins": {"La": "doublet", "La⁺": "triplet", "La⁻": "triplet"}, "in_ωB97M-V_eV": {"adiabatic ionisation energy": 5.5, "adiabatic electron affinity": 0.22}}, {"species": "Br", "name": "bromine atom", "spins": {"Br": "doublet", "Br⁺": "triplet", "Br⁻": "singlet"}, "in_ωB97M-V_eV": {"adiabatic ionisation energy": 11.71, "adiabatic electron affinity": 3.23}}], "thresholds": [{"bond dissociation energy at 0 K": "LaBr → La + Br", "eV": {"ωB97M-V": 4.37, "PBE0-D3(BJ)": 4.46, "r²SCAN-D4": 4.5, "B2GP-PLYP-D3(BJ)": 4.6, "CCSD(T)": 4.34}, "agreement": "They agree on its sign, and span 0.26 eV (6% of ωB97M-V's).", "of_which_eV": {"zero-point": -0.02, "spin–orbit": -0.26}}, {"dissociative ionisation": "e⁻ + LaBr → La⁺ + Br + 2 e⁻", "eV": {"ωB97M-V": 9.87, "PBE0-D3(BJ)": 9.96, "r²SCAN-D4": 10.03, "B2GP-PLYP-D3(BJ)": 10.19, "CCSD(T)": 10.01}, "agreement": "They agree on its sign, and span 0.32 eV (3% of ωB97M-V's).", "of_which_eV": {"zero-point": -0.02, "spin–orbit": -0.17}, "dissociation_energy_of_LaBr⁺_into_these_in_ωB97M-V_eV": 4.25}, {"dissociative ionisation": "e⁻ + LaBr → La + Br⁺ + 2 e⁻", "eV": {"ωB97M-V": 16.08, "PBE0-D3(BJ)": 16.21, "r²SCAN-D4": 16.31, "B2GP-PLYP-D3(BJ)": 16.27, "CCSD(T)": 16.01}, "agreement": "They agree on its sign, and span 0.30 eV (2% of ωB97M-V's).", "of_which_eV": {"zero-point": -0.02, "spin–orbit": -0.31}, "dissociation_energy_of_LaBr⁺_into_these_in_ωB97M-V_eV": 10.46}, {"dissociative attachment": "e⁻ + LaBr → La⁻ + Br", "eV": {"ωB97M-V": 4.16, "PBE0-D3(BJ)": 4.05, "r²SCAN-D4": 4.08, "B2GP-PLYP-D3(BJ)": 4.31, "CCSD(T)": 3.94}, "agreement": "They agree on its sign, and span 0.37 eV (9% of ωB97M-V's).", "of_which_eV": {"zero-point": -0.02, "spin–orbit": -0.15}, "dissociation_energy_of_LaBr⁻_into_these_in_ωB97M-V_eV": 5.1}, {"dissociative attachment": "e⁻ + LaBr → La + Br⁻", "eV": {"ωB97M-V": 1.14, "PBE0-D3(BJ)": 1.2, "r²SCAN-D4": 1.17, "B2GP-PLYP-D3(BJ)": 1.37, "CCSD(T)": 1.08}, "agreement": "They agree on its sign, and span 0.29 eV (25% of ωB97M-V's).", "of_which_eV": {"zero-point": -0.02, "spin–orbit": -0.1}, "dissociation_energy_of_LaBr⁻_into_these_in_ωB97M-V_eV": 2.08}, {"ion pair": "e⁻ + LaBr → La⁺ + Br⁻ + e⁻", "eV": {"ωB97M-V": 6.64, "PBE0-D3(BJ)": 6.7, "r²SCAN-D4": 6.7, "B2GP-PLYP-D3(BJ)": 6.96, "CCSD(T)": 6.75}, "agreement": "They agree on its sign, and span 0.32 eV (5% of ωB97M-V's).", "of_which_eV": {"zero-point": -0.02, "spin–orbit": -0.02}}]}], "notes": ["In ωB97M-V the lowest dissociative ionisation here is e⁻ + LaBr → La⁺ + Br + 2 e⁻, at 9.87 eV. It's the lowest in the other methods too.", "In ωB97M-V the lowest dissociative attachment here is e⁻ + LaBr → La + Br⁻, at 1.14 eV. It's the lowest in the other methods too."]}, "structures": [{"species": "LaBr", "spin": "singlet", "⟨S²⟩_in_ωB97M-V": 0.35, "spins_relaxed": ["singlet", "triplet"], "electronic_energies_of_other_low_spins_over_this_one_eV": {"triplet": {"ωB97M-V": 0.16, "PBE0-D3(BJ)": -0.01, "r²SCAN-D4": -0.03, "B2GP-PLYP-D3(BJ)": 0.09}}, "in_ωB97X-D3(BJ)": {"parts": [{"part": "La", "count": 1, "Hirshfeld_charge_e": 0.28, "Hirshfeld_spin": 0.0}, {"part": "Br", "count": 1, "distances_Å": {"La–Br": 2.662}, "Hirshfeld_charge_e": -0.28, "Hirshfeld_spin": 0.0}], "zero_point_energy_eV": 0.016, "harmonic_wavenumbers_cm⁻¹": "255", "atoms_Å": "La 0.000 0.000 0.000; Br -2.628 0.048 -0.420"}}, {"species": "LaBr⁺", "spin": "doublet", "⟨S²⟩_in_ωB97M-V": 0.75, "starts_relaxed": {"by DFT": 4}, "in_ωB97X-D3(BJ)": {"parts": [{"part": "La", "count": 1, "Hirshfeld_charge_e": 1.16, "Hirshfeld_spin": 0.99}, {"part": "Br", "count": 1, "distances_Å": {"La–Br": 2.618}, "Hirshfeld_charge_e": -0.16, "Hirshfeld_spin": 0.01}], "zero_point_energy_eV": 0.018, "harmonic_wavenumbers_cm⁻¹": "286", "atoms_Å": "La 0.000 0.000 0.000; Br -2.593 0.088 -0.351"}}, {"species": "LaBr⁻", "spin": "doublet", "⟨S²⟩_in_ωB97M-V": 0.76, "spins_relaxed": ["doublet", "quartet"], "starts_relaxed": {"by DFT": 8}, "in_ωB97X-D3(BJ)": {"parts": [{"part": "La", "count": 1, "Hirshfeld_charge_e": -0.58, "Hirshfeld_spin": 0.98}, {"part": "Br", "count": 1, "distances_Å": {"La–Br": 2.773}, "Hirshfeld_charge_e": -0.41, "Hirshfeld_spin": 0.02}], "zero_point_energy_eV": 0.013, "harmonic_wavenumbers_cm⁻¹": "209", "atoms_Å": "La 0.000 0.000 0.000; Br -2.747 0.061 -0.375"}}], "notes_on_the_results": {"doubts": ["The spin–orbit shift, which is only rough for a transition metal's ions, is 0.31 eV for e⁻ + LaBr → La + Br⁺ + 2 e⁻ (and over 0.1 eV for 4 more thresholds).", "The methods disagree on the spin of LaBr: the triplet is lower in r²SCAN-D4, by up to 0.03 eV. The relaxed LaBr is taken as the singlet in every method.", "In ωB97M-V, LaBr is a mixture of spins (⟨S²⟩ is 0.35, against 0.00 for a pure singlet), and no energy is corrected for that.", "In the reference determinant of B2GP-PLYP-D3(BJ), LaBr⁻ is a mixture of spins (⟨S²⟩ is 1.09, against 0.75 for a pure doublet), which makes B2GP-PLYP-D3(BJ) less sure.", "In the reference determinant of CCSD(T), La is a mixture of spins (⟨S²⟩ is 1.19, against 0.75 for a pure doublet), which makes CCSD(T) and B2GP-PLYP-D3(BJ) less sure.", "The lowest state of LaBr⁺ at the neutral's structure differs from the neutral's by more than one electron's orbital, so a spectrum's first strong band may be another's.", "In the reference determinant of B2GP-PLYP-D3(BJ), LaBr⁻ at the neutral's structure is a mixture of spins (⟨S²⟩ is 1.07, against 0.75 for a pure doublet), which makes B2GP-PLYP-D3(BJ) less sure.", "In ωB97M-V, LaBr at the anion's structure is a mixture of spins (⟨S²⟩ is 0.43, against 0.00 for a pure singlet), and no energy is corrected for that."]}, "run_times": ["ωB97X-D3(BJ) relaxations of a neutral species, with its vibrations, and its single points in four functionals and with spin–orbit coupling, and its ions at that structure, its Hartree–Fock orbitals and its dipole in small fields, in PySCF, 3 runs (1 to 2 atoms): 18 to 343 s each on 4 vCPUs (AMD EPYC).", "CCSD(T) in a quadruple-zeta basis, in PySCF, 9 runs (1 to 2 atoms): 13 to 312 s each on 4 vCPUs (AMD EPYC).", "ωB97X-D3(BJ) relaxations of a cation, with its vibrations, and its single points in four functionals and with spin–orbit coupling, in PySCF, 3 runs (1 to 2 atoms): 17 to 195 s each on 4 vCPUs (AMD EPYC, Intel Xeon).", "ωB97X-D3(BJ) relaxations of an anion, with its vibrations, and its single points in four functionals and with spin–orbit coupling, in PySCF, 3 runs (1 to 2 atoms): 22 to 489 s each on 4 vCPUs (AMD EPYC).", "a repeat of two charges' ωB97M-V single points, for the orbital between them, in PySCF, 3 runs (2 atoms): 39 to 51 s each on 4 vCPUs (AMD EPYC)."]}